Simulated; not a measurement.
{"formula": "Ba3GdInS6", "space_group": "R-3c", "property": "electronic permittivity and Born charges", "method": {"name": "HSE06 perturbation theory, with the ions held, on the structure from r²SCAN+rVV10, in its magnetic order", "program": "dft", "known_error": "In our tests of HSE06 on 15 magnetic insulators, beside four in which it gave no value or didn't finish, the electronic permittivity was typically 6% from the measured one, and no crystal's mean error was much over 10%, except in two compounds of Eu, whose values were 20 and 51% too high."}, "notes": ["The indices and the reflectance, at normal incidence, hold well below the gap and above the vibrations, and the polarisability is by Clausius and Mossotti's relation. A single permittivity is a mean over directions, and the single index and the reflectance follow from the mean electronic permittivity. The principal indices are listed lowest first, and the birefringence is their spread.", "Tensors have x along a and y in the plane of a and b, and a Born tensor is that of the atom at its site's listed position, with a row for each direction of the field.", "The structure's stability wasn't tested in HSE06.", "The remaining notes are on the crystal's structure and ground state.", "The gap in r²SCAN+rVV10 is typically 20 to 30% too narrow, by our tests.", "r²SCAN+rVV10 can choose the wrong magnetic order, or give one to a crystal that really has none."], "caution": "The crystal's structure or ground state is in some doubt; see the notes after the results.", "structure": {"cell": {"a": 12.107, "c": 13.84}, "sites": [["Ba", "18e", 0.3805, 0, 0.25], ["Gd", "6a", 0, 0, 0.25], ["In", "6b", 0, 0, 0], ["S", "36f", 0.0274, 0.1841, 0.3836]], "relaxed_in": "r²SCAN+rVV10", "starting_structure": "a measured one from the Crystallography Open Database"}, "values": {"electronic_permittivity": 5.27, "refractive_index": 2.3, "principal_refractive_indices": [2.256, 2.256, 2.372], "birefringence": 0.116, "reflectance_below_the_gap": 0.155, "electronic_polarisability_Å3_per_formula_unit": 41.1, "electronic_permittivity_tensor": [[5.09, 0, 0], [0, 5.09, 0], [0, 0, 5.63]], "born_charges_e": [{"site": "Ba", "mean": 2.78, "tensor": [[2.83, 0, 0], [0, 3.06, 0.4], [0, 0.2, 2.45]]}, {"site": "Gd", "mean": 3.51, "tensor": [[2.47, 0, 0], [0, 2.47, 0], [0, 0, 5.59]]}, {"site": "In", "mean": 3.37, "tensor": [[3.07, 0.08, 0], [-0.08, 3.07, 0], [0, 0, 3.96]]}, {"site": "S", "mean": -2.54, "tensor": [[-2.15, 0.42, -0.06], [0.31, -2.64, 0], [-0.02, -0.09, -2.82]]}]}, "ground_state": {"method": "r²SCAN+rVV10", "program": "dft", "energy_above_hull_meV_per_atom": 0, "magnetic_order": "ferromagnetic", "kind_of_order_is_decided_in_this_method": false}, "notes_on_the_results": {"notes": ["The remaining notes are on the crystal's structure and ground state.", "The magnetic order is undecided, since the lowest states are too close to rank with confidence."]}, "run_times": {"this_property": ["HSE06 single point (22 atoms, 3×3×3 k-mesh, spin-polarised): 89 s on 16 vCPUs (AMD EPYC).", "HSE06 DFPT permittivity and Born charges with their ground state (22 atoms, 3×3×3 k-mesh, further k-points of its own for the field's response, spin-polarised): 13 min on 32 vCPUs (AMD EPYC).", "Together these used 7.3 vCPU-hours."]}}